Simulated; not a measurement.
{"formula": "Y5Si3", "space_group": "P6_3/mcm", "property": "relaxed structure and ground state", "method": {"name": "r²SCAN+D4", "program": "dft", "in_general": "The crystal is relaxed with density functional theory in a plane-wave PAW code, using r²SCAN+D4, with spin. That is r²SCAN, a meta-GGA functional, with the D4 correction for dispersion forces. DFT starts from a learned potential's guess (PET-MAD or PET-OMat) where that lies near the starting structure, and from the starting structure too where the guess goes far. A few collinear magnetic orders are tried wherever a moment survives, and the relaxation keeps the starting symmetry unless such an order lowers it. All this is at 0 K, for perfectly ordered crystals, without zero-point energy, spin–orbit coupling or a Hubbard U. D4 adds an attraction between pairs of atoms, whose strength goes by their elements, their numbers of neighbours and their estimated charges, and a term for triples. For many elements the pairs' strength can change abruptly with the number of neighbours, which put steps of up to 40 meV per atom in the energies of their measured crystals as we scaled the cells. Such steps turned up with Be, Na, Mg, K, Ca, Cr, Mn, Fe, Co, Ni, Rb, Sr, Tc, Ru, Pd, In, Sn, Cs, Ba, Eu, Re, Os, Tl and Pb, though seldom with some of them. Smaller ones, of up to about 7 meV per atom, also turned up with some of the other elements, most often Mo and W."}, "values": {"volume_Å3_per_atom": 24.56, "density_g_per_cm3": 4.47, "formation_energy_eV_per_atom": -0.794, "band_gap_eV": 0.0, "magnetic_order": "none"}, "structure": {"cell": {"a": 8.436, "c": 6.376}, "sites": [["Y", "4d", "1/3", "2/3", 0], ["Y", "6g", 0.2434, 0, 0.25], ["Si", "6g", 0.6062, 0, 0.25]], "relaxed_in": "r²SCAN+D4", "starting_structure": "a calculated one from the Materials Project", "before_relaxation": {"space_group": "P6_3/mcm", "cell": {"a": 8.453, "c": 6.401}, "sites": [["Y", "4d", "1/3", "2/3", 0], ["Y", "6g", 0.2434, 0, 0.25], ["Si", "6g", 0.6061, 0, 0.25]]}}, "notes_on_the_results": {"notes": ["Relaxed Y₅Si₃: space group P6_3/mcm, 16 atoms in the primitive cell, 24.56 Å³ per atom, 4.47 g/cm³", "Neighbours: Y1 has 6 Si at 3.05 Å and 8 Y (2 at 3.19 and 6 at 3.63 Å). Y2 has 5 Si (2 at 2.90, 1 at 3.06 and 2 at 3.43 Å) and 6 Y (2 at 3.56 and 4 at 3.63 Å). Si has 9 Y (7 at 2.90 to 3.06 and 2 at 3.43 Å). The shortest Si–Si distance is 3.66 Å.", "Formation energy: −0.794 eV per atom, from hcp Y (space group P6_3/mmc, ferromagnetic in r²SCAN+D4, unlike the real metal; the moments lower it by about 40 meV per atom) and Si (space group Fd-3m).", "Magnetism: no moments. No lower state came from starting with parallel or opposed spins.", "Band gap (r²SCAN+D4): none, so it is a metal. The density of states at the Fermi level, averaged over about 0.1 eV, is 0.51 per eV per atom."]}, "run_times": {"this_calculation": ["r²SCAN+D4 single point, 3 runs (16 atoms): from 14 s (150 k-points, light settings) to 24 s (288 k-points) on 4 vCPUs, summing to 55 s.", "r²SCAN+D4 single point, 8 runs (spin-polarised, light settings): from 7 s (16 atoms, 150 k-points) to 31 s (32 atoms, 75 k-points) on 16 vCPUs, summing to 2.2 min.", "r²SCAN+D4 relaxation (16 atoms, 150 k-points, 5 steps): 6 s on 16 vCPUs (AMD EPYC).", "r²SCAN+D4 single point with band energies (16 atoms, 150 k-points, bands at 78 k-points): 8 s on 16 vCPUs (AMD EPYC).", "Together these used 43 vCPU-minutes."]}}